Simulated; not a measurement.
{"formula": "IrSbS", "space_group": "P2_13", "property": "a calculation that gave no result", "of": {"calculation": "a search for hops in a learned potential", "settings": {"ion": "S", "by": "interstitial"}}, "method": {"name": "a search for hops in a learned potential, for the crystal as relaxed in r²SCAN", "program": "UPET 0.3.1, and the DFT code"}, "notes": ["The remaining notes are on the crystal's structure and ground state.", "The gap in r²SCAN is typically 20 to 30% too narrow, by our tests.", "With spin–orbit coupling a gap in r²SCAN is usually too narrow, so it needn't be nearer the real one than the gap without."], "structure": {"cell": {"a": 6.073}, "sites": [["Ir", "4a", 0.0119, 0.0119, 0.0119], ["Sb", "4a", 0.3779, 0.3779, 0.3779], ["S", "4a", 0.6164, 0.6164, 0.6164]], "relaxed_in": "r²SCAN", "starting_structure": "a calculated one from the Materials Project"}, "ground_state": {"method": "r²SCAN", "program": "dft", "energy_above_hull_meV_per_atom": 0, "magnetic_order": "none"}, "notes_on_the_results": {"notes": ["No barrier is given for interstitial S, since the learned potential PET-MAD lets the extra S bond to another, as a neutral atom would and an ion wouldn't, so it may have missed the ion's own hops. So DFT had no sound path to calculate. The search ran in the learned potential PET-MAD, in a supercell of 48 atoms that repeats every 10.5 Å, with the crystal's lattice held. The interstitial and its saddles were then relaxed again in a cell of 192 atoms (17.2 Å), whose energies are given. The potential has no notion of charge. The interstitial can rest in several forms. Form A is a pair of S atoms 1.95 Å apart that share one S site. Form B, which is 0.21 eV higher, is a pair of S atoms 1.99 Å apart that share one S site. Energies are counted from the interstitial's lowest form. The interstitial's lowest hops are one from form A to form B, of 1.20 Å, with its saddle at 0.39 eV; one from form A to form B, in which the interstitial only turns in place, 2 atoms moving by 1.13 and 0.91 Å, at 0.62 eV; one from form A to form A, in which 2 atoms move together, by 1.66 and 1.13 Å, at 0.65 eV; one from form A to form B, of 1.55 Å, at 0.65 eV; one from form A to form B, in which 3 atoms move together, by 1.34, 0.90 and 0.78 Å, at 0.83 eV. Of 9 candidate hops, 6 were followed to a saddle. The search dropped 3 of the 9 beforehand, for lying over about 5 eV halfway or for sliding to another resting place. As the potential relaxes them, without DFT, the hops that it followed to a saddle cross the crystal in all three directions at 0.83 eV. That figure doesn't count as a value. Every barrier, place, length and energy here, but the perfect crystal's, comes from structures that the learned potential relaxed and DFT didn't. In the supercell the potential has 0.84 eV for the saddle that limits its own easiest path, and on the same structures, with no atom moved, a second potential, PET-OMat, has 0.65 eV."]}, "run_times": {"this_calculation": ["The learned potential PET-MAD, relaxations and nudged elastic bands for an interstitial's hops, then single points of the smaller cell in PET-OMat (49 atoms, at least 6 paths, minima and saddles relaxed again with 193 atoms): 6.7 min on 16 vCPUs (AMD EPYC)."]}}